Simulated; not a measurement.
{"formula": "SrPd2Sb2", "space_group": "P4/nmm", "property": "electron–phonon coupling and superconductivity", "method": {"name": "An attempt at harmonic phonons and their coupling to the electrons by linear response in r²SCAN, without spin–orbit coupling, and then at the isotropic Eliashberg equations, with an assumed μ* of 0.13, the conventional value (arXiv:cond-mat/9604124), which we take at the phonons' root mean square energy", "program": "dft", "known_error": "In our tests, several metals that have been made had an imaginary phonon in PBEsol, and of the 48 that didn't, three had one in r²SCAN."}, "notes": ["The DFT code relaxed the crystal again in r²SCAN, where its volume is the same. Linear response gave its harmonic phonons and their coupling to the electrons, on a mesh that stands for a supercell 13 Å wide. The electrons' smearing of 0.4 eV, with which the phonons were calculated, can hide a weak charge-density wave. For the sums over the Fermi surface, the phonons and their coupling were interpolated onto a much denser mesh.", "Spin fluctuations are left out, and if they are strong here they would lower the transition, or remove it."], "caution": "Some of these results are doubtful; see the notes after them.", "values": {"electron_phonon_coupling_lambda": null, "superconducting_temperature_K": null}, "structure": {"origin_choice": 2, "cell": {"a": 4.667, "c": 10.771}, "sites": [["Sr", "2c", 0.25, 0.25, 0.2407], ["Pd", "2a", 0.75, 0.25, 0], ["Pd", "2c", 0.25, 0.25, 0.6279], ["Sb", "2b", 0.75, 0.25, 0.5], ["Sb", "2c", 0.25, 0.25, 0.8735]], "relaxed_in": "r²SCAN", "starting_structure": "a calculated one from the Materials Project"}, "ground_state": {"method": "r²SCAN", "program": "dft", "energy_above_hull_meV_per_atom": 0, "magnetic_order": "none"}, "notes_on_the_results": {"notes": ["No value is given. Its phonons are real at the calculated wavevectors but come out imaginary between them, as they do in a crystal that is nearly unstable, or on a mesh that is too coarse. One such is 1.0i meV, which may be a real instability or the interpolation's fault. There were 2 runs, in which the phonons' mesh, the k-points and the Fermi surface's mesh stood for supercells of the following widths. At 13, 40 and 106 Å, some phonons came out imaginary between the calculated wavevectors, and λ was 0.65. At 17, 34 and 102 Å, some phonons came out imaginary between the calculated wavevectors. No larger mesh was tried, by our limits on a calculation's memory and time. The last run that gave numbers is the one at 13, 40 and 106 Å.", "The run's numbers follow all the same. They may be far off.", "Coupling: λ = 0.65, with 0.44 states per eV per atom at r²SCAN's Fermi level. The phonons that couple have a logarithmic mean of 6.8 meV and a root mean square of 10.4 meV, so λ⟨ω²⟩ = 70 meV². That product goes inversely as the mass of the atoms that move, so it weighs light atoms most, and compares the strength of scattering only between crystals of like masses. The highest phonon is 22.5 meV.", "Phonons under 7.1 meV give half of λ. By wavevector, the 33% of the zone that couples most strongly gives half. The three lowest of the 30 branches give 41%. By the atoms that move, Sr gives 0.08, Pd gives 0.30 and Sb gives 0.26.", "Transition: the isotropic Eliashberg equations give 1.4 K with an assumed repulsion of μ* = 0.13 at the phonons' root mean square energy, 2.0 K with 0.10 and 0.90 K with 0.16. McMillan's formula gives 1.6 K, and Allen and Dynes's 1.7 K.", "The anisotropic equations, which let the gap vary over the Fermi surface as it can in a clean crystal, and follow the density of states away from the Fermi level, give 1.5 K. At a quarter of that temperature, the middle 90% of the states at the Fermi level have gaps of 0.15 to 0.28 meV, a spread of 57% of their mean.", "The coupling makes the electrons 1 + λ = 1.65 times as heavy, and with that their heat capacity over the temperature is γ = 8.59 mJ/(mol K²) per formula unit. The bands alone give a plasma energy of E = 4.0 eV and a Fermi speed of v = 0.57 × 10⁶ m/s, in the mean over directions. Without defects, the London penetration depth is then ħc√(1 + λ)/E = 63 nm. Mitrović's fit gives a superconducting gap of Δ = 0.212 meV for the isotropic transition, and so a coherence length of ħv/(πΔ(1 + λ)) = 343 nm.", "With an eighth of the points on the mesh for the Fermi surface, λ comes out within 1%, and the transition within 0.1 K. The full mesh's density of states is within 3% of the converged one. These numbers are from the run at 13, 40 and 106 Å. At q = (0, 0, 0.5), q = (0.5, 0, 0.5) and q = (0.5, 0.5, 0.5) in the reciprocal axes of the cell that is given, where a distortion would double the primitive cell, the phonons are merely interpolated, so an instability there could be missed. The usual correction of the interpolated phonons, from a finer mesh of k-points, couldn't be had, so they are interpolated plainly, which can put λ a fifth or more off."]}, "run_times": {"this_property": ["r²SCAN single point, 2 runs (10 atoms): 7 s (75 k-points) and 21 s (384 k-points) on 4 vCPUs (Intel Xeon).", "r²SCAN relaxation (10 atoms, 192 k-points, 2 steps): 8 s on 16 vCPUs (Intel Xeon).", "r²SCAN DFPT electron–phonon coupling with its ground state, Boltzmann resistivity and Eliashberg equations (10 atoms, 216 k-points, 8-point q-mesh, 4,096-point fine k- and q-mesh): 21 min on 60 vCPUs (Intel Xeon).", "r²SCAN DFPT electron–phonon coupling with its ground state, Boltzmann resistivity and Eliashberg equations, completed despite an imaginary phonon (10 atoms, 128 k-points, 16-point q-mesh, 3,456-point fine k- and q-mesh): 15 min on 60 vCPUs (Intel Xeon).", "Together these used 37 vCPU-hours."]}}